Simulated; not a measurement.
{"formula": "TlCoZrSe3", "space_group": "P2_1/m", "property": "effective masses", "method": {"name": "r²SCAN+rVV10 without spin–orbit coupling or phonons, as the bare bands' conductivity masses, averaged over each edge's carriers at 300 K", "program": "The DFT code and BoltzTraP2 26.3.1", "known_error": "We have no test on magnets, whose masses depend strongly on the functional."}, "notes": ["A carrier's mass is the harmonic mean over directions.", "The distance to the next band is the least at one k-point, among the states within 0.1 eV of the edge.", "The moments are held in their order, which a real crystal may have lost at 300 K. Another order, even of nearly the same energy, can halve or double a heavy mass.", "The remaining notes are on the crystal's structure and ground state.", "r²SCAN's large moments can open a gap in a chalcogenide or pnictide of Fe, Co or Ni that is really a metal, as FeSe is, though a real gap may also be over twice as wide.", "r²SCAN+rVV10 can choose the wrong magnetic order, or give one to a crystal that really has none.", "r²SCAN puts the magnetic metals Cr, Fe and Co too low in energy beside many of their compounds, so this crystal's energy above the hull may be too high."], "values": {"electron_mass_mₑ": 0.88, "electron_masses_by_direction_mₑ": {"along b": 0.39, "along [101]": 2.1, "at 6° from [10−1]": 2.8}, "electron_density_of_states_mass_mₑ": 1.2, "effective_density_of_conduction_states_at_300_K_per_cm3": 3.3e+19, "distance_to_the_next_conduction_band_of_its_spin_eV": 0.01, "hole_mass_mₑ": 3.0, "hole_masses_by_direction_mₑ": {"along b": 1.2, "at 15° from the normal to the ab plane": 6.6, "at 15° from a": 16}, "hole_density_of_states_mass_mₑ": 5.4, "effective_density_of_valence_states_at_300_K_per_cm3": 3.2e+20, "distance_to_the_next_valence_band_of_its_spin_eV": 0.0}, "structure": {"cell": {"a": 8.646, "b": 3.804, "c": 9.586, "beta": 111.7}, "sites": [["Tl", "2e", 0.2384, 0.25, 0.2554], ["Co", "2e", 0.0786, 0.25, 0.6079], ["Zr", "2e", 0.6969, 0.25, 0.1657], ["Se", "2e", 0.0984, 0.25, 0.8656], ["Se", "2e", 0.5376, 0.25, 0.8557], ["Se", "2e", 0.7786, 0.25, 0.458]], "relaxed_in": "r²SCAN+rVV10", "starting_structure": "a calculated one from the Alexandria database"}, "ground_state": {"method": "r²SCAN+rVV10", "program": "dft", "energy_above_hull_meV_per_atom": 5, "magnetic_order": "antiferromagnetic"}, "notes_on_the_results": {"notes": ["The magnetic cell is twice as large as the crystal's primitive cell. That folds the bands, so the next band can be the same one, brought from another wavevector."]}, "run_times": {"this_property": ["r²SCAN+rVV10 single point with band energies, 7 runs (24 atoms, 60 k-points, spin-polarised): from 37 s (bands at 1 k-point) to 4.9 min (bands at 320 k-points) on 16 vCPUs, summing to 22 min.", "BoltzTraP2, band interpolation and Boltzmann transport (24 atoms, 20 bands, 646 irreducible k-points): 17 s on 4 vCPUs (Intel Xeon).", "Together these used 5.8 vCPU-hours."]}}